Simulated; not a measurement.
{"formula": "RbLa2CoO5", "space_group": "P4/mbm", "property": "refractive index and optical absorption", "method": {"name": "r²SCAN+U by independent particles, moved to HSE06's gap, without excitons, local fields, phonons or spin–orbit coupling", "program": "dft", "known_error": "We have no test on magnets, and in our tests on 54 other crystals with direct gaps over 1.2 eV, it missed the refractive index measured below the gap by 3% on average."}, "notes": ["In a magnet one shift for all transitions is crude, and those within an ion's own shell, which colour many such crystals, are missing. r²SCAN+U misplaces the f levels of La, so the transitions from or to them are unreliable.", "The onsets share the error of HSE06's gap. In our tests on 44 magnetic insulators of 3d metals, HSE06 missed the measured gap, mostly an edge of absorption, by 0.7 eV on average, and was usually too wide.", "The remaining notes are on the crystal's structure and ground state.", "In our tests on oxides, the gap in r²SCAN with a U missed measured ones by 0.5 eV on average, and was about as often too wide as too narrow.", "r²SCAN+U can choose the wrong magnetic order, or give one to a crystal that really has none."], "caution": "The crystal's structure or ground state is in some doubt; see the notes after the results.", "structure": {"cell": {"a": 6.921, "c": 5.741}, "sites": [["Rb", "2a", 0, 0, 0], ["La", "4h", 0.1809, 0.6809, 0.5], ["Co", "2d", 0, 0.5, 0], ["O", "2b", 0, 0, 0.5], ["O", "8k", 0.3728, 0.8728, 0.2358]], "relaxed_in": "r²SCAN+U (U = 2.3 eV on Co)", "starting_structure": "a calculated one from the Alexandria database"}, "values": {"refractive_index_at_long_wavelengths": 2.12, "electronic_permittivity": 4.5, "refractive_index_at_589_nm": 2.21, "refractive_index_at_589_nm_by_polarisation": {"across c": 2.17, "along c": 2.3}, "birefringence_at_long_wavelengths": 0.09, "birefringence_at_589_nm": 0.135, "abbe_number": 15, "onset_of_direct_absorption_at_1_per_μm_eV": 3.26, "onset_above_band_gap_eV": 0.1, "onset_of_direct_absorption_at_10_per_μm_eV": 3.4, "direct_absorption_at_589_nm_per_μm": 0, "efficiency_of_an_ideal_solar_cell_0.5_μm_thick_by_direct_absorption_percent": 2.5}, "ground_state": {"method": "r²SCAN+U", "program": "dft", "energy_above_hull_meV_per_atom": 21, "magnetic_order": "ferromagnetic", "kind_of_order_is_decided_in_this_method": false}, "notes_on_the_results": {"notes": ["Every transition is moved up by 0.86 eV, which makes the least direct gap 3.16 eV, as in HSE06. That is also its band gap.", "The transition across r²SCAN+U's least direct gap, at Γ, is forbidden or nearly so: its Kane energy 2|p|²/m is under 0.01 eV. The first transition at that point whose mean Kane energy is 1 eV or more lies 0.88 eV higher.", "Up to 10 eV, the mean ε₂, smoothed by 0.1 eV, has 6 peaks, of which the lowest in energy and the most prominent are 3.1 at 4.0 eV, 2.2 at 4.9 eV, 4.4 at 7.7 eV and 4.8 at 9.5 eV.", "Sunlight (AM1.5G) offers 1.2 mA/cm² above the band gap of 3.16 eV, of which a film 500 nm thick on a mirror, with no reflection at its front, absorbs 0.9. With only the radiative loss of a perfect absorber with that gap, a film's efficiency would be 2.5%.", "The remaining notes are on the crystal's structure and ground state.", "The magnetic order is undecided, since the lowest states are too close to rank with confidence."]}, "run_times": {"this_property": ["HSE06 single point with band energies (18 atoms, 36 k-points, bands at 8 k-points, spin-polarised): 77 s on 16 vCPUs (Intel Xeon).", "r²SCAN+U single point with independent-particle optics (18 atoms, 144 k-points, 36-point k-mesh for the optics, 196 bands, k·p interpolation between the k-points, spin-polarised): 65 s on 16 vCPUs (Intel Xeon).", "r²SCAN+U single point with independent-particle optics (18 atoms, 144 k-points, 1 k-point for the optics, 85 empty bands, spin-polarised): 45 s on 16 vCPUs (Intel Xeon).", "Together these used 50 vCPU-minutes."]}}